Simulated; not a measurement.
{"material": "amorphous SiO₂/largely crystalline HfO₂ with an oxide layer of 50% Be and 50% Mg, at 10.9×10¹⁴ cations/cm²", "family": "thinner and thicker dipole layers between amorphous silica and largely crystalline hafnia", "design": {"dopant": "Be", "codopant": "Mg", "share": 50, "cations": 12}, "added_cations_1e14_per_cm2": {"Be": 5.44, "Mg": 5.44}, "method": "Learned potentials made this structure. NEP89 quenched the two films, and PET-MAD relaxed them, and then, with every mass set to 25 u, melted the middle of the stack at 5000 K, held it at 3200 K for 4.5 ps, cooled it to 1400 K in 9 ps and then to 100 K, and relaxed it. r²SCAN at 500 eV (PAW, Γ point, dipole correction) then relaxed it for up to 12 steps, towards 0.12 eV/Å. Atoms tagged 0 stayed where the potentials put them, and those tagged 2 moved as one body. The undoped stacks' and crystalline oxides' values were calculated beforehand in the DFT code, with the same PAW files. A threshold shift is the vacuum step of a blank, which is the same stack with a layer of HfO₂, less this stack's. The blank's layer has as many cations as this one. What HSE06 adds to the blank is taken from a blank with eight. No cell was tested for whether bonds still join the silica to the hafnia.", "check_against_measurements": "At this dose the method failed its check. With La, Al and Y, mean shifts from the blank were 0.37 V off, where predicting no shift gives 0.29, though the three came out in the measured order. From the stack with no layer, which wasn't the check's zero, they were 0.20 V off. The measured values were interpolated or scaled from other doses, and the other elements and quantities are unchecked at this one. No measured shift was compared for Be. Measured with Mg alone, in other stacks: −0.2 V (Ritzenthaler et al., ICICDT 2015) and −0.5 V (Sato et al., VLSI Symposium 2008), both at unknown doses.", "limits": "There is no silicon channel, gate metal or fixed charge, and the layer was put at the interface by hand. The potentials have no explicit long-range electrostatics. PET-MAD's energies favour large dipoles more than r²SCAN's do, so it probably exaggerates differences between layers. The slab's free faces can set its gap. The melt's height is fixed by an assumed volume for each oxide, which the added thickness mostly repeats.", "note": "This is one small glass. Its step scatters from glass to glass by 0.6 to 1.2 V, depending on the layer, so only the mean of many is a prediction. A state's shares are as the DFT code divides it among the atoms, and another division would give other shares.", "zero_of_the_shifts": "The blank only adds HfO₂ to HfO₂, which should shift nothing, yet its vacuum step lies 0.41 ± 0.05 V from that of the stack with no layer, for an unknown cause. So the zero of these shifts is unsure by about that much, and those from the blank were mostly more negative than the measured ones. This layer's mean shift is negative from the blank and positive from the stack with no layer, so the calculation doesn't show which way it moves a threshold.", "threshold_shift_of_all_cells_V": {"mean": -0.399, "standard_error": 0.084, "cells": 128, "mean_from_the_stack_with_no_layer": 0.011}, "r2SCAN": {"vacuum_step_hafnia_less_silica_eV": 0.555, "slab_gap_eV": 3.201, "highest_filled_state_shares": {"O": 0.94, "Si": 0.0, "Hf": 0.06, "Be": 0.0, "Mg": 0.0}, "lowest_empty_state_shares": {"O": 0.66, "Si": 0.28, "Hf": 0.01, "Be": 0.0, "Mg": 0.05}, "threshold_shift_V": -1.811, "largest_force_left_eV_per_angstrom": 0.104, "dopants": {"Be": {"effective_coordination_number": 3.09, "oxygen_bond_angstrom": 1.587, "share_of_its_oxygens_on_Si": 0.07, "share_of_its_oxygens_on_Hf": 0.87}, "Mg": {"effective_coordination_number": 4.0, "oxygen_bond_angstrom": 2.043, "share_of_its_oxygens_on_Si": 0.64, "share_of_its_oxygens_on_Hf": 0.36}}, "Si_O_Si_bridges": 42, "oxygens_on_one_Si": 12, "O_O_bonds": 0}, "HSE06_on_that_structure": {"vacuum_step_hafnia_less_silica_eV": 0.518, "slab_gap_eV": 4.184}, "structure_from_the_learned_potentials": {"cell_angstrom": [10.5, 10.5, 28.0], "elements": "O Si Si O O Si Si O O Si O O Si O O O O O Si O O O O O O O O O Si O O Si O O O Si Si O O O Si O O O Si O O Si O O Si Si Si O Si O O O O Si O O Si Si Si O Si Si O O O O Hf Hf O Hf Hf O O O Hf Hf O O O O O O O O O O Hf O O O Hf Hf Hf O O O O O O Hf O Hf O O O O O O O O O Hf Hf Hf O O O Hf O O O Hf O O Hf Hf Hf O O Hf O O Hf O O Hf O Hf O Be O Mg O O Be O Be Mg Mg O Be O Be Be O O O Mg Mg O O Mg", "tags": "100010111110100100110000101010101110111100001000010111000110101000100110121112112212122212122221121221112221121211222221211111121211212222111122111111111111111111111111", "positions_angstrom": [[10.405, 0.144, 9.892], [2.773, 7.508, 6.063], [5.548, 6.995, 6.867], [3.584, 1.217, 7.808], [2.629, 1.789, 10.276], [3.217, 6.475, 8.574], [0.681, 6.463, 9.978], [2.34, 3.78, 11.924], [4.196, 10.279, 9.99], [4.618, 9.755, 11.474], [8.68, 2.234, 9.366], [2.497, 7.604, 7.663], [2.196, 10.428, 13.503], [8.548, 8.969, 5.905], [0.393, 4.509, 6.642], [2.425, 0.536, 14.982], [6.854, 7.806, 7.379], [10.115, 5.268, 9.005], [3.923, 1.269, 9.401], [4.677, 8.13, 11.417], [9.142, 8.653, 8.476], [6.147, 5.694, 6.106], [2.276, 0.732, 5.676], [8.913, 0.657, 7.443], [3.534, 5.923, 12.42], [10.33, 0.14, 5.298], [0.002, 3.605, 14.647], [8.212, 4.478, 7.349], [1.713, 2.317, 11.482], [4.796, 1.503, 5.526], [8.657, 3.904, 12.583], [2.027, 4.667, 6.596], [2.349, 6.441, 9.983], [0.189, 2.595, 10.911], [5.202, 2.2, 9.779], [0.05, 9.358, 8.896], [5.656, 3.781, 9.604], [3.51, 10.198, 12.58], [6.07, 10.363, 11.868], [6.091, 6.255, 12.77], [6.69, 4.342, 6.806], [7.545, 0.778, 5.182], [4.416, 7.71, 5.911], [2.776, 3.269, 6.186], [7.592, 10.241, 11.278], [5.593, 3.934, 7.949], [2.401, 5.958, 5.628], [9.656, 5.201, 7.458], [9.346, 6.672, 6.847], [8.625, 1.017, 11.695], [8.824, 0.057, 5.91], [3.897, 4.405, 11.82], [1.31, 4.447, 15.263], [0.568, 8.068, 9.746], [1.202, 10.078, 6.003], [2.55, 5.073, 8.084], [4.798, 6.534, 8.228], [0.16, 5.871, 11.365], [4.369, 4.572, 10.279], [6.364, 1.635, 5.939], [6.996, 4.231, 10.343], [6.475, 1.238, 7.521], [9.614, 1.435, 10.485], [3.366, 1.736, 6.293], [7.773, 1.135, 8.505], [0.888, 9.844, 7.594], [4.732, 7.08, 12.662], [8.456, 7.984, 7.171], [6.737, 3.186, 5.694], [1.465, 1.278, 12.731], [7.425, 0.019, 9.643], [1.851, 8.677, 5.41], [4.57, 3.107, 18.687], [4.551, 2.219, 22.392], [9.667, 2.121, 18.667], [7.813, 3.041, 18.729], [1.123, 8.483, 18.689], [2.8, 1.07, 22.816], [1.107, 9.218, 13.609], [6.42, 3.347, 14.857], [2.798, 10.136, 21.289], [6.304, 10.135, 21.287], [6.241, 7.295, 18.833], [4.551, 3.472, 20.81], [2.72, 4.603, 19.135], [6.303, 8.762, 22.757], [9.801, 8.761, 22.768], [8.062, 8.724, 20.806], [1.392, 7.21, 17.038], [2.799, 6.323, 22.817], [6.298, 9.727, 19.161], [4.551, 0.747, 21.001], [9.798, 4.881, 21.293], [8.05, 6.0, 20.997], [6.302, 1.07, 22.815], [2.805, 9.946, 19.043], [8.076, 8.346, 18.76], [4.55, 7.469, 22.389], [2.869, 5.96, 17.615], [1.043, 8.723, 20.806], [8.053, 3.474, 20.808], [9.874, 9.924, 19.155], [2.901, 7.341, 19.067], [1.179, 5.927, 14.565], [1.05, 0.751, 21.0], [2.797, 4.883, 21.295], [4.549, 5.997, 21.002], [0.954, 3.25, 18.55], [6.266, 4.616, 19.174], [6.302, 3.511, 22.763], [2.779, 2.105, 18.565], [8.053, 0.75, 20.997], [8.453, 9.412, 17.131], [7.583, 4.14, 17.047], [1.05, 3.472, 20.813], [2.796, 8.763, 22.757], [6.301, 6.322, 22.816], [8.053, 2.217, 22.391], [6.301, 4.884, 21.292], [6.37, 5.818, 17.444], [4.552, 8.722, 20.806], [6.171, 2.05, 19.05], [8.283, 6.515, 17.707], [6.861, 4.465, 13.248], [9.535, 0.282, 15.202], [4.728, 1.626, 16.727], [9.881, 4.66, 19.083], [8.052, 7.469, 22.388], [0.923, 1.801, 16.902], [9.796, 3.509, 22.767], [9.758, 0.49, 17.372], [2.773, 0.565, 17.169], [1.047, 7.47, 22.39], [9.974, 7.38, 19.103], [9.798, 6.318, 22.818], [9.801, 10.131, 21.291], [9.8, 1.066, 22.818], [1.048, 5.998, 21.002], [4.621, 8.59, 18.741], [7.599, 1.663, 16.838], [4.174, 9.519, 16.911], [5.319, 8.462, 15.592], [2.8, 3.512, 22.768], [1.05, 2.216, 22.395], [8.362, 5.472, 14.415], [8.155, 6.899, 15.004], [8.38, 9.004, 11.855], [9.604, 9.326, 13.324], [6.724, 7.05, 15.68], [1.304, 4.544, 16.924], [8.334, 9.608, 15.584], [9.051, 8.198, 14.86], [6.243, 0.845, 16.488], [0.619, 8.066, 15.439], [8.979, 4.367, 10.69], [4.341, 7.908, 13.984], [7.305, 3.008, 16.076], [6.575, 10.041, 15.544], [9.358, 4.406, 13.908], [9.502, 6.043, 18.506], [0.986, 9.753, 17.053], [4.55, 4.462, 17.108], [2.638, 3.636, 14.881], [1.558, 5.719, 12.698], [4.458, 3.192, 15.431], [4.548, 7.042, 17.017], [4.97, 3.667, 12.715], [0.56, 1.663, 14.917]]}, "structure_after_r2SCAN": {"cell_angstrom": [10.5, 10.5, 28.0], "elements": "O Si Si O O Si Si O O Si O O Si O O O O O Si O O O O O O O O O Si O O Si O O O Si Si O O O Si O O O Si O O Si O O Si Si Si O Si O O O O Si O O Si Si Si O Si Si O O O O Hf Hf O Hf Hf O O O Hf Hf O O O O O O O O O O Hf O O O Hf Hf Hf O O O O O O Hf O Hf O O O O O O O O O Hf Hf Hf O O O Hf O O O Hf O O Hf Hf Hf O O Hf O O Hf O O Hf O Hf O Be O Mg O O Be O Be Mg Mg O Be O Be Be O O O Mg Mg O O Mg", "tags": "100010111110100100110000101010101110111100001000010111000110101000100110121112112212122212122221121221112221121211222221211111121211212222111122111111111111111111111111", "positions_angstrom": [[10.41, 0.158, 9.862], [2.773, 7.508, 6.063], [5.548, 6.995, 6.867], [3.584, 1.217, 7.808], [2.661, 1.775, 10.206], [3.217, 6.475, 8.574], [0.678, 6.473, 9.963], [2.338, 3.805, 11.801], [4.303, 10.267, 9.856], [4.677, 9.72, 11.341], [8.668, 2.251, 9.337], [2.497, 7.604, 7.663], [2.259, 10.43, 13.329], [8.548, 8.969, 5.905], [0.393, 4.509, 6.642], [2.528, 0.602, 14.757], [6.854, 7.806, 7.379], [10.115, 5.268, 9.005], [3.973, 1.27, 9.378], [4.695, 8.101, 11.205], [9.142, 8.653, 8.476], [6.147, 5.694, 6.106], [2.276, 0.732, 5.676], [8.913, 0.657, 7.443], [3.564, 5.942, 12.324], [10.33, 0.14, 5.298], [0.142, 3.673, 14.398], [8.212, 4.478, 7.349], [1.727, 2.342, 11.374], [4.796, 1.503, 5.526], [8.756, 3.807, 12.416], [2.027, 4.667, 6.596], [2.343, 6.445, 9.976], [0.216, 2.623, 10.779], [5.239, 2.206, 9.777], [0.05, 9.358, 8.896], [5.659, 3.789, 9.607], [3.548, 10.234, 12.374], [6.12, 10.288, 11.819], [6.129, 6.238, 12.53], [6.69, 4.342, 6.806], [7.545, 0.778, 5.182], [4.416, 7.71, 5.911], [2.776, 3.269, 6.186], [7.646, 10.221, 11.245], [5.593, 3.934, 7.949], [2.401, 5.958, 5.628], [9.656, 5.201, 7.458], [9.346, 6.672, 6.847], [8.639, 1.03, 11.653], [8.824, 0.057, 5.91], [3.896, 4.412, 11.769], [1.399, 4.556, 15.054], [0.586, 8.073, 9.722], [1.202, 10.078, 6.003], [2.55, 5.073, 8.084], [4.798, 6.534, 8.228], [0.143, 5.886, 11.334], [4.362, 4.591, 10.216], [6.364, 1.635, 5.939], [6.996, 4.241, 10.362], [6.475, 1.238, 7.521], [9.622, 1.455, 10.449], [3.366, 1.736, 6.293], [7.773, 1.135, 8.505], [0.888, 9.844, 7.594], [4.787, 7.079, 12.475], [8.456, 7.984, 7.171], [6.737, 3.186, 5.694], [1.46, 1.276, 12.583], [7.445, 0.01, 9.616], [1.851, 8.677, 5.41], [4.714, 3.164, 18.417], [4.696, 2.269, 22.112], [9.8, 2.158, 18.414], [7.954, 3.088, 18.464], [1.263, 8.535, 18.426], [2.945, 1.121, 22.537], [1.215, 9.196, 13.405], [6.558, 3.375, 14.607], [2.943, 10.187, 21.009], [6.448, 10.185, 21.008], [6.387, 7.339, 18.549], [4.695, 3.522, 20.531], [2.875, 4.643, 18.862], [6.448, 8.812, 22.478], [9.946, 8.811, 22.489], [8.206, 8.774, 20.526], [1.551, 7.267, 16.791], [2.943, 6.373, 22.538], [6.435, 9.776, 18.864], [4.696, 0.798, 20.722], [9.943, 4.931, 21.014], [8.195, 6.05, 20.718], [6.446, 1.12, 22.536], [2.952, 9.996, 18.774], [8.212, 8.378, 18.494], [4.695, 7.52, 22.109], [3.024, 6.02, 17.375], [1.187, 8.774, 20.526], [8.198, 3.524, 20.529], [10.021, 9.972, 18.886], [3.049, 7.386, 18.816], [1.154, 6.05, 14.403], [1.194, 0.801, 20.72], [2.942, 4.933, 21.016], [4.694, 6.047, 20.723], [1.08, 3.294, 18.296], [6.412, 4.663, 18.89], [6.447, 3.562, 22.484], [2.914, 2.163, 18.271], [8.197, 0.801, 20.717], [8.586, 9.464, 16.886], [7.731, 4.18, 16.77], [1.194, 3.522, 20.533], [2.941, 8.813, 22.477], [6.445, 6.372, 22.536], [8.197, 2.268, 22.111], [6.445, 4.934, 21.013], [6.514, 5.857, 17.167], [4.696, 8.772, 20.526], [6.31, 2.101, 18.765], [8.43, 6.566, 17.398], [6.952, 4.453, 12.994], [9.64, 0.293, 14.896], [4.874, 1.676, 16.418], [10.005, 4.71, 18.797], [8.197, 7.52, 22.109], [1.026, 1.884, 16.621], [9.941, 3.56, 22.487], [9.89, 0.53, 17.129], [2.904, 0.609, 16.922], [1.192, 7.521, 22.11], [10.118, 7.419, 18.814], [9.942, 6.368, 22.538], [9.946, 10.182, 21.011], [9.945, 1.117, 22.538], [1.193, 6.048, 20.722], [4.77, 8.645, 18.477], [7.737, 1.693, 16.554], [4.304, 9.577, 16.639], [5.441, 8.504, 15.349], [2.945, 3.562, 22.488], [1.194, 2.267, 22.115], [8.454, 5.518, 14.103], [8.249, 6.926, 14.738], [8.494, 9.013, 11.771], [9.711, 9.472, 13.24], [6.816, 7.066, 15.376], [1.407, 4.613, 16.694], [8.416, 9.634, 15.36], [9.145, 8.211, 14.649], [6.37, 0.893, 16.206], [0.674, 7.93, 15.17], [9.04, 4.362, 10.595], [4.428, 7.974, 13.755], [7.437, 3.04, 15.824], [6.72, 10.064, 15.278], [9.442, 4.416, 13.692], [9.642, 6.091, 18.21], [1.122, 9.837, 16.816], [4.694, 4.52, 16.83], [2.79, 3.914, 14.596], [1.608, 5.817, 12.582], [4.577, 3.273, 15.152], [4.689, 7.103, 16.762], [4.98, 3.645, 12.615], [0.613, 1.708, 14.676]]}, "run_times": ["melt and quench of 2 cells with the learned potential PET-MAD, 64 runs (168 atoms): 2,767 to 6,503 s each on 4 vCPUs (AMD EPYC, Intel Xeon).", "r²SCAN relaxation, 128 runs (168 atoms): 121 to 727 s each on 16 vCPUs (AMD EPYC, Intel Xeon).", "HSE06 single point, 4 runs (168 atoms): 395 to 955 s each on 16 vCPUs (AMD EPYC, Intel Xeon)."]}